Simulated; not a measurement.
{"formula": "Zr3Cu4Si6", "space_group": "I4/mmm", "property": "surface energy and work function", "of": {"face": "(0 0 1)", "terminations": ["2 Cu, with Si at 1.38 Å beneath it as cut", "Si, with Zr at 0.84 Å beneath it as cut"]}, "method": {"name": "r²SCAN on a slab", "program": "dft", "known_error": "In our r²SCAN tests, work functions were 0.2 eV too low on average and up to 0.7 (37 faces of 16 crystals), and five elements' mean surface energies within 21% of measurement; compounds' are untested."}, "notes": ["The surface stress is rough: in our test on one face of a metal, it went from 0.8 to 1.9 N/m with the mesh and the thickness.", "The cut breaks 29.0 Cu–Si (2.41 Å) and 29.0 Zr–Cu (3.02 Å) bonds per nm², for the two new faces together.", "The slab's two sides differ, so its energy and stress are their means, and any pair of numbers is in the order of the terminations.", "The slab is bare and stoichiometric. A learned potential (PET-OMat) chose its cut and starting positions, from which r²SCAN relaxed it, with its middle held. A reconstruction may have been missed, and no other thickness was tried."], "values": {"mean_surface_energy_J_per_m2": 2.01, "work_function_eV": [4.83, 4.16], "mean_tensile_surface_stress_averaged_over_directions_N_per_m": 1.0, "outer_atoms_move_out_from_slab_middle_A": [{"Cu": -0.08}, {"Si": -0.39}]}, "structure": {"cell": {"a": 3.713, "c": 28.19}, "sites": [["Zr", "2a", 0, 0, 0], ["Zr", "4e", 0, 0, 0.3256], ["Cu", "8g", 0, 0.5, 0.0899], ["Si", "4d", 0, 0.5, 0.25], ["Si", "4e", 0, 0, 0.1446], ["Si", "4e", 0, 0, 0.4591]], "relaxed_in": "r²SCAN", "starting_structure": "a measured one from the Crystallography Open Database", "slab": {"atoms": 13, "thickness_A": 14.1, "surface_cell": {"a": 3.71, "b": 3.71, "gamma": 90.0}}}, "ground_state": {"method": "r²SCAN", "program": "dft", "energy_above_hull_meV_per_atom": 0, "magnetic_order": "none"}, "notes_on_the_results": {"notes": ["Another cut of this face gives 1.88 J/m², as the mean of its two sides."]}, "run_times": {"this_property": ["The learned potential PET-OMat, first guess at the structure, which DFT may not use (13 atoms): 8 s on 4 vCPUs (Intel Xeon).", "The learned potential PET-OMat, screening and relaxations of candidate slabs, 4 runs (at most 112 atoms): from 29 s (1 face) to 4.4 min (13 faces) on 16 vCPUs, summing to 7.2 min.", "r²SCAN relaxation in a fixed cell, 5 runs (cell with vacuum): from 16 s (13 atoms, 100 k-points, 5 steps) to 4.9 min (78 atoms, 20 k-points, 8 steps) on 16 vCPUs (AMD EPYC), summing to 8.6 min.", "r²SCAN single point, 9 runs: from 28 s (13 atoms, 1,125 k-points) to 2.4 min (78 atoms, 30 k-points, cell with vacuum) on 16 vCPUs (AMD EPYC), summing to 9.7 min.", "r²SCAN single point (13 atoms, 225 k-points, cell with vacuum): 26 s on 4 vCPUs (AMD EPYC).", "Together these used 6.8 vCPU-hours.", "These runs were for 5 cuts of its faces together."]}}